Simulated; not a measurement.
{"molecule": "Zr(GeH3)(NMe2)3", "what": "The cross section and rate for the ionisation of tris(dimethylamido)(germyl)zirconium by electrons, with its polarisability, in the gas", "formula": "C6H21GeN3Zr", "ligands": {"GeH3": "germyl", "NMe2": "dimethylamido"}, "about": "Each species is calculated as one molecule in vacuum, in its lowest form found. Molecules are chosen to fill series, and some have never been made.", "series": ["The ions of M(GeH3)(NMe2)3, in the gas", "The ions of Zr(NMe2)3X, in the gas"], "method": {"structure": "The lowest form found of the neutral, a singlet, from starts that the learned potential OrbMol-v2 proposed. It was relaxed in ωB97X-D3(BJ), in PySCF.", "cross_section": "The binary-encounter-Bethe (BEB) model of Kim and Rudd (Phys. Rev. A 50, 3954), a formula with no fitted constant, on the binding and kinetic energies of Hartree–Fock orbitals from PySCF 2.15.1. Those are in def2-TZVP. The level with the largest share (97%) of the orbital that ωB97X-D3(BJ)'s ion lacks is moved to ωB97M-V's vertical ionisation energy, as is any that lies above that, and the others keep Hartree–Fock's energies, which are often too deep. The rates depend strongly on those levels, so they're rougher than the peak. It's the total over all the ions that a collision gives, but leaves out excitation followed by autoionisation. Orbitals of like energies are listed together. Atoms beyond Ne have that basis uncontracted, and SBKJC core potentials, after Huo and Kim (Chem. Phys. Lett. 319, 576). Ionisation from those cores is left out.", "on_G₀W₀'s_levels": "The same sum, on ωB97X-D3(BJ)'s orbitals in that basis, with their binding energies from PySCF's G₀W₀ (density-fitted, by analytic continuation), and with no level moved. Each estimates a band of the photoelectron spectrum, without spin–orbit coupling, though beyond about 20 eV a real band often breaks up into satellites. Levels that DFT puts deeper than 40 eV only keep DFT's energies, and are marked so. A level's make-up is Löwdin's, in the free atoms' orbitals.", "dipole_and_polarisability": "ωB97M-V without its VV10 term, in PySCF, with all electrons in x2c-TZVPPall and diffuse functions. The polarisability is the electronic part alone, from the dipole in small static fields."}, "checks_against_measurements": ["On 1 measured peak cross section of a transition metal's compound, BEB on Hartree–Fock's levels is off by 0.30 Å² (2.0%), but that is too few to judge. BEB on G₀W₀'s levels is off by 9.7%.", "The rates, and the cross sections away from the peak, aren't checked.", "On 23 measured first photoelectron bands of transition metals' compounds (mostly closed shells), G₀W₀ is off by a mean of 0.25 eV (2.6%) and at most 0.7 eV, which passes the limit of 5% that was set beforehand. Their deeper levels aren't checked.", "On 16 measured polarisabilities (of hydrides, halides, three metallocenes and OsO4), ωB97M-V is off by a mean of 0.31 Å³ (3.6%), which passes the limit of 6% that was set beforehand, as do its trends. It had no case like this one, so this counts as unchecked."], "vertical_ionisation_energy_eV": {"ωB97M-V": 8.01, "PBE0-D3(BJ)": 7.59, "r²SCAN-D4": 7.26, "B2GP-PLYP-D3(BJ)": 7.87}, "Hartree–Fock_orbitals_[binding_eV,kinetic_eV,electrons]": [[8.8, 16.4, 2, "moved to the ionisation energy"], [9.7, 38.9, 6], [11.4, 13.7, 4], [12.6, 42.0, 6], [14.2, 33.4, 6], [14.9, 27.5, 6], [16.5, 33.5, 6], [17.0, 26.1, 2], [17.0, 28.1, 8], [17.7, 27.2, 2], [18.7, 9.1, 2], [22.5, 40.1, 6], [26.1, 36.8, 6], [32.0, 47.3, 6], [41.3, 40.3, 6], [68.4, 27.7, 2], [306.4, 436.0, 12], [422.7, 601.9, 6]], "BEB_cross_section_Å²": {"10 eV": 0.79, "12 eV": 2.34, "15 eV": 5.59, "20 eV": 12.3, "30 eV": 22.3, "50 eV": 30.3, "70 eV": 31.8, "100 eV": 30.8, "200 eV": 24.2, "500 eV": 14.1, "1000 eV": 8.54}, "its_peak": {"eV": 72, "Å²": 31.8}, "BEB_rate_coefficient_for_Maxwellian_electrons_m³_per_s": {"kT = 2 eV": {"value": 1.3e-15, "with_the_methods'_highest_and_lowest_ionisation_energies": [1.3e-15, 1.7e-15]}, "kT = 3 eV": {"value": 8.3e-15, "with_the_methods'_highest_and_lowest_ionisation_energies": [8.3e-15, 9.9e-15]}, "kT = 5 eV": {"value": 4.8e-14, "with_the_methods'_highest_and_lowest_ionisation_energies": [4.8e-14, 5.2e-14]}, "kT = 10 eV": {"value": 2.3e-13, "with_the_methods'_highest_and_lowest_ionisation_energies": [2.3e-13, 2.4e-13]}}, "on_G₀W₀'s_levels": {"G₀W₀_levels_[binding_eV,kinetic_eV,electrons,make-up]": [[8.1, 19.0, 2, "54% Ge 4p"], [8.6, 39.1, 6, "60% N 2p"], [10.7, 14.1, 4, "56% H 1s, 40% Ge 4p"], [11.2, 43.6, 6, "44% N 2p"], [13.2, 33.8, 6, "52% C 2p, 34% H 1s"], [14.0, 28.1, 6, "59% C 2p, 37% H 1s"], [15.2, 33.9, 6, "49% C 2p, 26% N 2p"], [15.5, 30.6, 4, "48% C 2p, 23% H 1s"], [15.6, 27.0, 6, "52% C 2p, 25% H 1s"], [16.1, 27.2, 2, "47% C 2p, 23% H 1s"], [16.6, 9.1, 2, "54% Ge 4s, 39% H 1s"], [19.9, 41.1, 6, "32% H 1s, 23% C 2p"], [23.0, 38.0, 6, "47% C 2s, 31% H 1s"], [27.1, 47.9, 6, "40% N 2s, 27% C 2s"], [35.9, 40.2, 6, "94% Zr 4p"], [60.0, 27.7, 2, "95% Zr 4s", "DFT's"], [280.3, 435.5, 12, "99% C 1s", "DFT's"], [391.7, 601.4, 6, "100% N 1s", "DFT's"]], "BEB_cross_section_Å²": {"10 eV": 1.27, "12 eV": 3.44, "15 eV": 7.59, "20 eV": 15.8, "30 eV": 27.0, "50 eV": 35.4, "70 eV": 36.7, "100 eV": 35.2, "200 eV": 27.3, "500 eV": 15.8, "1000 eV": 9.52}, "its_peak": {"eV": 68, "Å²": 36.7}, "BEB_rate_coefficient_for_Maxwellian_electrons_m³_per_s": {"kT = 2 eV": 1.8e-15, "kT = 3 eV": 1.1e-14, "kT = 5 eV": 6.2e-14, "kT = 10 eV": 2.8e-13}, "agreement": "Its first level, at 8.09 eV, is 1% above ωB97M-V's vertical ionisation energy. Its peak is 15% above that on Hartree–Fock's levels, and its rate at kT = 3 eV is 36% above theirs."}, "in_ωB97M-V": {"dipole_moment_D": 4.43, "mean_polarisability_Å³": 28.3}, "atoms_in_ωB97X-D3(BJ)_Å": "Zr 0.000 0.000 0.000; Ge -1.294 -2.320 -0.722; H -0.804 -3.603 0.007; H -1.182 -2.698 -2.225; H -2.827 -2.327 -0.464; C 3.122 -0.128 -0.786; N 1.962 -0.475 0.004; C 2.235 -1.450 1.048; H 3.923 0.312 -0.162; H 3.547 -1.012 -1.299; H 2.852 0.614 -1.554; H 2.958 -1.073 1.796; H 2.625 -2.398 0.634; H 1.303 -1.707 1.590; C 0.052 0.939 -2.703; N -0.501 1.344 -1.421; C -1.295 2.550 -1.483; H -0.739 0.754 -3.453; H 0.752 1.692 -3.115; H 0.613 -0.011 -2.600; H -0.698 3.412 -1.841; H -2.159 2.437 -2.166; H -1.681 2.804 -0.484; C -0.208 0.483 3.179; N -0.725 0.450 1.830; C -2.140 0.771 1.736; H -0.729 -0.241 3.834; H -0.322 1.486 3.634; H 0.865 0.235 3.182; H -2.762 0.071 2.324; H -2.361 1.802 2.076; H -2.487 0.690 0.686", "run_times": ["ωB97X-D3(BJ) relaxations of a neutral species, with its vibrations, and its single points in four functionals and with spin–orbit coupling, and its ions at that structure, its Hartree–Fock orbitals and its dipole in small fields, in PySCF (32 atoms): 2,622 s on 16 vCPUs (AMD EPYC).", "ωB97X-D3(BJ) single points of a neutral and its cation, with the neutral's Hartree–Fock orbitals and G0W0 levels, in PySCF (32 atoms): 394 s on 16 vCPUs (Intel Xeon)."]}